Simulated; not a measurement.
{"formula": "Ti4CuGa", "space_group": "Cmmm", "property": "orbital make-up of the electronic states", "method": {"name": "r²SCAN, with Löwdin's projections of the states", "program": "our DFT code", "known_error": "In our tests on 61 crystals, our DFT code and VASP agreed within 0.05 eV on a centre and 1 point on a share nine times in ten, but another choice of orbitals often changes a share by 10 to 60% of itself, and typically moves a centre by 0.1 eV, or by 0.3 for an early metal's d and 0.7 for a metal's p."}, "notes": ["Our DFT code projects the states on free atoms' orbitals, made orthogonal by Löwdin's method, and our own script averages over energy, so counts and shares are approximate.", "A shell's centre is the mean energy of the middle 80% of its filled states, over all its element's atoms, and its marks are the means around their 10% and 90% points. Its count includes its share of the bonds, so a formally empty shell has one too.", "Energies are from the Fermi level, and states are counted down to −12 eV, or −17 for Ti 3d, Ga 4s and Ga 4p. A shell may have gaps between its marks, so its centre is a mean and needn't be a level. Weight in a distant band can pull a mark far out, and the centre too.", "Densities of states are of both spins, and are converged to about 5%, except beside narrow peaks and in dips. Those at the Fermi level are averaged over about 0.1 eV, so beside a steep edge they take in its tail.", "The rest of the states lies in shells that aren't named, such as most elements' outer s, or in no orbital, as between the atoms. Most metals' empty p shells aren't projected on, so their neighbours' counts and shares take in part of that weight."], "values": {"filled_shells": {"Ti 3d": {"electrons_per_atom": 2.9, "centre_eV": -1.42, "lower_mark_eV": -3.5, "upper_mark_eV": -0.4}, "Cu 3d": {"electrons_per_atom": 9.7, "centre_eV": -3.32, "lower_mark_eV": -3.7, "upper_mark_eV": -2.2}, "Ga 4s": {"electrons_per_atom": 1.3, "centre_eV": -6.83, "lower_mark_eV": -8.2, "upper_mark_eV": -2.6}, "Ga 4p": {"electrons_per_atom": 2.9, "centre_eV": -2.67, "lower_mark_eV": -5.0, "upper_mark_eV": -0.4}}, "states_at_the_fermi_level_per_eV_per_atom": 0.83, "mean_states_per_eV_per_atom_in_ranges_from_the_fermi_level": {"−1.5 to 0 eV": 1.08, "−0.3 to 0 eV": 0.84, "0 to 0.3 eV": 0.77, "0 to 1.5 eV": 1.34}, "shares_at_the_fermi_level_percent": {"Ti 3d": 70, "Ga 4p": 14, "Cu 3d": 4, "the rest": 11}, "states_at_the_fermi_level_per_eV_per_atom_of_its_element": {"Ti 3d": 0.87, "Cu 3d": 0.2, "Ga 4s": 0.021, "Ga 4p": 0.71}}, "structure": {"cell": {"a": 4.27, "b": 10.393, "c": 4.277}, "sites": [["Ti", "4i", 0, 0.3378, 0], ["Ti", "4j", 0, 0.1624, 0.5], ["Cu", "2a", 0, 0, 0], ["Ga", "2c", 0.5, 0, 0.5]], "relaxed_in": "r²SCAN", "starting_structure": "a calculated one from the Alexandria database"}, "ground_state": {"method": "r²SCAN", "program": "our DFT code", "energy_above_hull_meV_per_atom": 51, "magnetic_order": "none"}, "notes_on_the_results": {"notes": ["Within 1.5 eV of the Fermi level the density of states, per eV and atom and averaged over about 0.1 eV, is highest (2.64) at +1.05 eV. Within 1.5 eV of the Fermi level it is lowest (0.41) at −0.45 eV."]}, "run_times": {"this_property": ["Our DFT code, r²SCAN single point with density of states (6 atoms, 648 k-points, 4,335-point k-mesh for the density of states): 17 s on 16 vCPUs (AMD EPYC)."]}}